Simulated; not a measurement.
{"formula": "Sc8GeAs3Te4", "space_group": "R-3m", "property": "plasma frequency and Fermi velocity", "method": {"name": "r²SCAN", "program": "The DFT code and BoltzTraP2 26.3.1", "known_error": "In our tests on 28 metals, its plasma frequencies missed the measured ones by 13% in the median and were mostly too high, most of all in the magnets Fe and FeSn, at 1.7 and 2.6 times the measured."}, "notes": ["BoltzTraP2 interpolated the bands from 489 irreducible k-points. The sums over the Fermi surface are at 300 K, without spin–orbit coupling. The plasma frequency is Drude's, unscreened. All electrons are taken to have one mean free path λ, which isn't calculated. Correlations that make electrons heavier are left out."], "values": {"plasma_frequency_eV": 3.45, "rms_fermi_velocity_1e5_m_per_s": 5.08, "resistivity_times_mean_free_path_1e-16_ohm_m2": 21.6, "lowest_plasma_frequency_eV": 2.57, "highest_plasma_frequency_eV": 3.82, "resistivity_times_mean_free_path_along_best_axis_1e-16_ohm_m2": 17.9, "resistivity_times_mean_free_path_along_worst_axis_1e-16_ohm_m2": 37.1}, "structure": {"cell": {"a": 7.983, "c": 20.022}, "sites": [["Sc", "6c", 0, 0, 0.2619], ["Sc", "18h", 0.1653, 0.8347, 0.0719], ["Ge", "3a", 0, 0, 0], ["As", "9e", 0.5, 0, 0], ["Te", "3b", 0, 0, 0.5], ["Te", "9d", 0.5, 0, 0.5]], "relaxed_in": "r²SCAN", "starting_structure": "a calculated one from the Alexandria database"}, "ground_state": {"method": "r²SCAN", "program": "dft", "energy_above_hull_meV_per_atom": 24, "magnetic_order": "none"}, "notes_on_the_results": {"notes": ["The plasma frequency is 3.82 eV in the ab plane and 2.57 along c, with a root mean square of 3.45. On their own k-mesh, these sums have 0.41 states per eV and atom at the Fermi level.", "The resistivity times λ is 17.9 × 10⁻¹⁶ Ω m² in the ab plane and 37.1 along c, with a harmonic mean of 21.6."]}, "run_times": {"this_property": ["r²SCAN single point with band energies, 7 runs (16 atoms, 5×5×5 k-mesh): from 10 s (bands at 32 k-points) to 44 s (bands at 489 k-points) on 16 vCPUs (AMD EPYC), summing to 3.4 min.", "BoltzTraP2, band interpolation and Boltzmann transport, 4 runs (16 atoms, 6 bands): from 3 s (32 irreducible k-points) to 4 s (489 irreducible k-points) on 4 vCPUs (AMD EPYC), summing to 13 s.", "Together these used 55 vCPU-minutes."]}}